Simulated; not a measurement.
{"material": "amorphous InGaZnO₄", "defect": "Cr in place of In", "method": "These results are calculated by density functional theory, in the hybrid HSE06 unless a key names another functional. The film is modelled by 6 periodic cells, with no surface, which were chosen from 8 for a low energy and a wide gap. First the learned potential PET-MAD-S 1.6 quenched them from the melt at about 60 K/ps, with springs to keep hot anions from pairing. r²SCAN then aged each by keeping whichever of over 100 local disturbances lowered it, and r²SCAN+rVV10 relaxed it to zero stress. Plain r²SCAN then relaxed its atoms once more. Each site is a random In atom of a cell. The film only relaxes about the defect, and isn't melted or annealed with it, so an impurity that was there during growth may be bonded otherwise. Our plane-wave PAW DFT code relaxed each charge at fixed volume and spin, first in r²SCAN (500 eV) from distorted starts and from the neighbouring charges' structures, and then in HSE06 (450 eV) from the best of those, and at some sites also from the bond that two holes make in the cell with nothing added, at the k-point (¼, ¼, ¼), with Γ too for the band edges. Spin–orbit coupling and zero-point motion are left out. Charged cells have Kumagai and Oba's correction, and vertical levels that of Gake et al., both in our own code, with the film's dielectric constants from perturbation theory in r²SCAN, at Γ in one to three of its cells. A carrier that is trapped away from the defect gets a point charge of its own, even in a neutral cell. Where such a neutral has one pair and no spin, the defect's point charge is shifted by the dipole of the ions' moves. With a distant carrier the correction is rough, and can be off by more than the error stated below.", "known_error": "In our tests, mostly on vacancies, H and main-group guests in oxides and nitrides, a site's thermodynamic level in HSE06 moved by 0.05 eV in VASP at the same structures (root mean square), by 0.2 in a cell four times as large, and by 0.2 with 60% more starts, which moved a mean of six sites by 0.1. Most hardly moved, and a few by 1 eV or more. Those starts moved HSE06's vertical levels by 0.4 eV, and formation energies in both HSE06 and r²SCAN by 0.2, apart from two sites in Si₃N₄. Where we compared them, HSE06's gaps of such cells lay from about 1.5 eV under measured ones (SiO₂ and AlN) to about 1 over (Nb₂O₅), so whether a level near an edge is in a real film's gap isn't settled.", "check_against_measurements": "In HSE06, eleven vertical levels in amorphous oxides were 0.9 eV from measured absorption, photoemission and detrapping energies (root mean square), which misses our bar of 0.6, though an absorption also has the attraction that these leave out. The error in a change was 1.2 eV, against 2.1 for predicting none. HSE06's thermodynamic levels in two silicate glasses failed against redox potentials in melts: under 80% of pairs were in order, and changes were worse than predicting none. A melt compensates each charge and these cells don't, and the errors follow the defect's charge, by about 1 eV for each unit.", "definitions": "A level is the Fermi level at which two relaxed charges are equal in energy, whatever barrier lies between them. A vertical level keeps the atoms of its first charge, and has no attraction between electron and hole. Each method's edges are its own highest filled and lowest empty levels of the same cell with nothing added. They can be tail states, and they and the film's own traps can lie on the miscoordinated atoms that a fast quench leaves. U is the level at which a charge gains an electron less that at which it loses one. It is given only at sites where every carrier is on or beside the defect, and the spin on the Cr changes in both steps with no bond between anions made or broken, so its mean needn't be the difference of the mean levels. A carrier counts as spread if under about half of it lies in a sphere of 15 atoms' volume. So small a cell can't hold a shallow, hydrogen-like state. A state with no unpaired electron is spin-restricted. Some vertical levels' final states were also tried with two unpaired electrons, of parallel or opposed spins, and the lowest that is on or beside the defect counts. Each method has its own state of each charge, which is the lowest that it found before any correction, except that one with a spread carrier has to be 0.7 eV lower to count, and one with a carrier trapped elsewhere 0.5 eV. Charges that weren't tried can be lower, as the film itself can trap further carriers. A bond is any contact within 0.45 Å of the covalent radii's sum that no third atom bridges at over 80°. But two cations, or two anions, that have two N or O neighbours in common count as bonded only if they share a filled orbital near the gap. Formation energies have the Fermi level at the method's own valence edge, and exchange atoms with bcc Cr and tetragonal In. They leave out what the glass itself gained, where undoing the defect shows a gain. If the Cr held all the change, its formal valence would be the charge plus 3. An atom's spin or share is that in its Voronoi cell. Where a state lists contacts between the film's cations, two that have an N or O neighbour in common appear only if they share a filled orbital near the gap. A real bond can be missing from that list.", "charges_tried": ["+3", "+2", "+1", "0", "−1"], "site": "6 of 6", "place_angstrom": [8.84, 0.07, 5.67], "bonds_of_the_In_that_was_there_in_r2scan": "O at 2.15, O at 2.15, O at 2.18, O at 2.19, O at 2.24, O at 2.25 Å", "the_host_cells_atoms_by_number_of_bonds_in_r2scan": {"Ga": {"4": 10, "5": 4, "6": 1}, "In": {"5": 8, "6": 7}, "O": {"3": 29, "4": 31}, "Zn": {"3": 1, "4": 10, "5": 4}}, "structure_before_relaxing_made_from_the_r2scan_host": {"lattice_angstrom": [[10.852, 0.009, 0.116], [0.005, 11.096, 0.023], [0.115, 0.02, 10.898]], "positions_angstrom": {"Ga1": [1.98, 8.16, 0.97], "Ga2": [5.51, 4.21, 3.62], "Ga3": [10.78, 1.68, 2.45], "Ga4": [3.16, 4.22, 8.77], "Ga5": [2.85, 0.72, 4.8], "Ga6": [7.01, 8.14, 6.9], "Ga7": [9.15, 3.21, 10.74], "Ga8": [-0.01, 5.17, 2.72], "Ga9": [3.76, 7.09, 9.47], "Ga10": [5.55, 5.18, 7.57], "Ga11": [4.86, 7.73, 2.02], "Ga12": [4.9, 6.99, 5.09], "Ga13": [1.64, 10.48, 9.37], "Ga14": [3.97, 1.52, 7.95], "Ga15": [0.06, 2.41, 5.04], "In16": [0.74, 5.44, 10.12], "In17": [9.33, 0.13, 10.84], "In18": [3.83, 9.48, 6.91], "In19": [6.89, 8.58, 10.39], "In20": [1.81, 6.89, 6.87], "In21": [9.7, 8.4, 8.48], "In22": [9.42, 7.43, 0.89], "In23": [0.25, 2.29, 8.01], "In24": [10.63, 9.72, 3.07], "In25": [7.03, 9.74, 2.78], "In26": [7.78, 1.88, 2.81], "In27": [2.65, 11.22, 1.82], "In28": [6.36, 1.34, 10.68], "In29": [6.59, 5.05, 0.94], "O30": [7.24, 0.03, 4.24], "O31": [2.4, 2.44, 8.46], "O32": [6.36, 2.83, 1.26], "O33": [9.89, 6.07, 4.13], "O34": [5.69, 9.21, 1.35], "O35": [6.45, 10.56, 9.72], "O36": [4.61, 5.48, 9.2], "O37": [4.25, 0.77, 0.54], "O38": [7.52, 0.29, 1.38], "O39": [4.84, 8.38, 10.06], "O40": [3.23, 7.75, 5.34], "O41": [2.32, 6.85, 10.66], "O42": [8.4, 1.73, 9.76], "O43": [2.53, 4.11, 10.57], "O44": [-0.14, 0.96, 6.41], "O45": [4.26, 1.05, 6.19], "O46": [8.71, 8.5, 2.8], "O47": [10.74, 3.49, 9.83], "O48": [7.59, 7.55, 8.59], "O49": [2.96, 8.03, 8.11], "O50": [9.97, 6.67, 9.68], "O51": [7.92, 4.44, 10.33], "O52": [2.38, 10.36, 5.8], "O53": [7.41, 1.24, 6.77], "O54": [4.79, 6.08, 1.21], "O55": [9.07, 9.21, 10.45], "O56": [1.63, 5.49, 5.31], "O57": [1.62, 2.02, 1.53], "O58": [10.26, 9.62, 5.09], "O59": [10.41, 0.04, 1.59], "O60": [4.02, 0.57, 3.37], "O61": [1.85, 5.41, 2.53], "O62": [0.33, 8.14, 1.71], "O63": [2.05, 2.44, 4.96], "O64": [2.31, 9.88, 11.06], "O65": [9.35, 2.55, 1.52], "O66": [4.03, 3.65, 2.54], "O67": [5.84, 9.59, 6.77], "O68": [3.09, 8.12, 2.42], "O69": [3.36, 10.88, 8.65], "O70": [6.24, 2.58, 4.07], "O71": [5.53, 6.85, 6.8], "O72": [7.85, 7.39, 5.49], "O73": [10.42, 3.55, 6.54], "O74": [10.58, 7.14, 6.85], "O75": [5.79, 7.75, 3.66], "O76": [4.19, 3.95, 7.16], "O77": [1.3, 11.23, 3.43], "O78": [8.48, 9.68, 7.24], "O79": [10.24, 5.44, 1.14], "O80": [9.61, 1.44, 4.08], "O81": [7.25, 4.56, 7.67], "O82": [7.41, 6.98, 0.69], "O83": [0.5, 0.83, 9.68], "O84": [4.46, 5.23, 4.71], "O85": [0.61, 9.52, 8.22], "O86": [7.01, 5.08, 3.0], "O87": [1.76, 5.32, 8.25], "O88": [5.48, 2.07, 8.86], "O89": [0.21, 3.41, 3.37], "Zn90": [6.93, 10.81, 7.91], "Zn91": [4.45, 10.25, 10.31], "Zn92": [3.23, 5.01, 1.14], "Zn93": [7.74, 6.73, 3.68], "Zn94": [10.51, 5.32, 5.87], "Zn95": [1.59, 2.38, 10.54], "Zn96": [7.19, 2.69, 8.01], "Zn97": [9.67, 7.8, 5.23], "Zn98": [2.2, 3.36, 3.05], "Zn99": [2.99, 4.13, 5.66], "Zn100": [5.96, 1.13, 5.34], "Zn101": [0.63, 10.22, 6.4], "Zn102": [4.82, 1.91, 2.2], "Zn103": [8.26, 5.74, 8.96], "Zn104": [2.43, 6.71, 3.83], "Cr105": [8.84, 0.07, 5.67]}}, "gap_in_hse06_ev": 2.77, "gap_in_r2scan_ev": 1.54, "levels": [{"charges": "+3/+2", "above_valence_edge_in_hse06_ev": 0.2, "below_conduction_edge_in_hse06_ev": 2.56, "above_valence_edge_in_r2scan_ev": -0.17}, {"charges": "+2/+1", "above_valence_edge_in_hse06_ev": 1.26, "below_conduction_edge_in_hse06_ev": 1.51, "above_valence_edge_in_r2scan_ev": 0.76}, {"charges": "+1/0", "above_valence_edge_in_hse06_ev": 2.76, "below_conduction_edge_in_hse06_ev": 0.01, "above_valence_edge_in_r2scan_ev": 2.13}, {"charges": "0/−1", "above_valence_edge_in_hse06_ev": 3.79, "below_conduction_edge_in_hse06_ev": -1.02, "notes_on_hse06": ["Here it lies above the conduction edge, so charge −1 is at best metastable."]}], "vertical_levels": [{"from_charge": "+3", "to_charge": "+2", "above_valence_edge_in_hse06_ev": 1.29, "below_conduction_edge_in_hse06_ev": 1.48}, {"from_charge": "+2", "to_charge": "+1", "above_valence_edge_in_hse06_ev": 2.46, "below_conduction_edge_in_hse06_ev": 0.31}, {"from_charge": "+1", "to_charge": "+2", "above_valence_edge_in_hse06_ev": -0.13, "below_conduction_edge_in_hse06_ev": 2.9, "notes_on_hse06": ["Here it lies within the valence band."]}, {"from_charge": "0", "to_charge": "+1", "above_valence_edge_in_hse06_ev": 0.02, "below_conduction_edge_in_hse06_ev": 2.75}, {"from_charge": "−1", "to_charge": "0", "above_valence_edge_in_hse06_ev": 2.2, "below_conduction_edge_in_hse06_ev": 0.57}], "u_by_charge_in_hse06_ev": {"+2": 1.05, "+1": 1.5, "0": 1.04}, "states_in_hse06": [{"charge": "+3", "unpaired_electrons": 0, "lowest_of_the_charges_tried_at_fermi_levels": "below 0.20 eV", "formation_energy_in_r2scan_ev": -3.63, "correction_included_in_hse06_ev": 0.84, "bonds_of_the_added_Cr": "O at 1.58, O at 1.59, O at 1.82, O at 1.89, O at 1.90 Å", "other_minima": [{"uncorrected_energy_over_this_in_hse06_ev": 0.04, "unpaired_electrons": 2, "carriers": "some trapped elsewhere in the film"}, {"uncorrected_energy_over_this_in_hse06_ev": 1.18, "unpaired_electrons": 2, "carriers": "some trapped elsewhere in the film"}], "unpaired_electrons_tried_in_either_method": [0, 2], "starts": {"HSE06": 3, "r²SCAN": 20}, "largest_force_ev_per_angstrom": 0.037, "relaxed_positions_of_atoms_that_moved_over_0.15_angstrom": {"Ga1": [1.93, 8.47, 0.63], "Ga2": [5.61, 3.98, 3.47], "Ga3": [11.16, 1.72, 2.45], "Ga4": [3.79, 4.22, 9.48], "Ga5": [3.0, 0.76, 5.15], "Ga6": [6.96, 8.04, 6.77], "Ga7": [9.43, 3.92, 11.31], "Ga8": [-0.17, 4.81, 2.82], "Ga9": [3.88, 7.19, 9.53], "Ga10": [5.8, 5.01, 6.97], "Ga11": [4.76, 8.12, 1.93], "Ga12": [4.83, 6.83, 5.0], "Ga13": [1.63, 10.59, 9.05], "Ga14": [4.25, 1.81, 7.86], "Ga15": [0.19, 2.22, 5.21], "In16": [0.91, 5.43, 10.01], "In17": [9.27, 0.26, 10.69], "In18": [4.06, 9.64, 7.03], "In19": [6.92, 8.81, 10.52], "In20": [1.98, 6.74, 6.86], "In21": [9.93, 8.27, 8.5], "In23": [-0.55, 2.07, 8.13], "In24": [10.57, 9.78, 2.85], "In25": [7.16, 9.02, 3.49], "In26": [8.15, 1.68, 2.75], "In27": [2.88, 11.07, 2.1], "In28": [6.0, 1.5, 10.79], "In29": [6.07, 5.25, 0.55], "O30": [7.58, -0.1, 4.15], "O31": [2.86, 2.62, 8.84], "O32": [4.95, 3.41, 0.08], "O33": [9.63, 5.54, 4.32], "O34": [6.22, 9.21, 1.64], "O35": [6.31, 10.62, 9.81], "O36": [4.94, 5.7, 9.56], "O37": [4.18, 0.7, 0.67], "O38": [7.63, 1.3, 0.83], "O39": [4.74, 8.47, 10.54], "O40": [3.07, 7.17, 5.13], "O42": [8.54, 1.42, 9.02], "O43": [2.5, 4.27, 10.97], "O44": [-0.38, 0.6, 6.23], "O45": [4.59, 0.97, 6.25], "O46": [8.95, 8.38, 2.75], "O48": [7.92, 7.81, 8.29], "O49": [3.19, 8.03, 8.03], "O50": [10.09, 6.62, 9.75], "O51": [7.87, 4.22, 10.42], "O52": [2.59, 10.16, 5.73], "O53": [7.79, 1.04, 6.52], "O54": [4.57, 6.34, 1.6], "O56": [1.62, 4.92, 5.76], "O57": [1.79, 1.8, 1.24], "O58": [11.23, 8.71, 4.55], "O59": [9.93, 0.37, 1.76], "O60": [4.02, 0.63, 3.65], "O61": [1.5, 5.78, 2.88], "O62": [0.31, 8.35, 1.35], "O63": [1.97, 2.11, 5.81], "O64": [2.23, 10.09, 10.73], "O65": [9.68, 3.02, 2.0], "O66": [3.84, 3.8, 3.0], "O67": [6.1, 9.68, 6.89], "O68": [2.98, 8.81, 2.18], "O69": [3.4, 11.05, 8.5], "O70": [6.54, 2.44, 3.78], "O72": [7.78, 7.57, 5.14], "O73": [10.28, 3.3, 6.65], "O74": [10.69, 6.99, 6.82], "O75": [5.36, 8.05, 3.79], "O76": [4.45, 3.85, 7.43], "O77": [1.14, 11.31, 3.31], "O78": [8.96, 9.84, 6.05], "O80": [9.53, 1.38, 4.36], "O81": [7.42, 4.74, 7.74], "O82": [7.44, 6.86, 0.08], "O83": [0.42, 0.83, 9.49], "O84": [5.73, 5.13, 4.98], "O85": [0.64, 9.51, 7.95], "O86": [6.89, 4.91, 2.51], "O87": [2.26, 5.3, 8.42], "O88": [5.89, 1.85, 8.68], "O89": [0.64, 3.19, 3.61], "Zn90": [6.77, 11.22, 8.06], "Zn91": [4.27, 10.36, 10.23], "Zn92": [2.82, 5.6, 1.45], "Zn93": [7.68, 5.8, 4.04], "Zn94": [10.48, 5.12, 6.14], "Zn95": [1.53, 2.36, 10.33], "Zn96": [7.43, 3.1, 8.76], "Zn97": [9.77, 7.53, 4.98], "Zn98": [2.34, 4.32, 4.09], "Zn99": [2.42, 3.72, 7.05], "Zn100": [5.71, 0.95, 4.6], "Zn101": [0.71, 9.93, 6.0], "Zn102": [3.5, 2.81, 1.32], "Zn103": [8.11, 5.95, 9.18], "Zn104": [1.9, 7.65, 3.66], "Cr105": [8.78, 0.26, 5.58]}}, {"charge": "+2", "unpaired_electrons": 1, "carriers": "on or beside the defect", "lowest_of_the_charges_tried_at_fermi_levels": "above 0.20 eV and below 1.26 eV", "formation_energy_in_r2scan_ev": -3.79, "correction_included_in_hse06_ev": 0.29, "bonds_of_the_added_Cr": "O at 1.60, O at 1.68, O at 1.80, O at 1.94, O at 2.01 Å", "atoms_with_most_spin": [{"atom": "Cr105", "spin": 1.06}, {"atom": "O53", "spin": -0.11, "from_the_added_atom_angstrom": 1.6, "bonds": "Cr at 1.60, Zn at 1.98 Å"}], "unpaired_electrons_tried_in_either_method": [1], "starts": {"HSE06": 1, "r²SCAN": 20}, "largest_force_ev_per_angstrom": 0.023, "relaxed_positions_of_atoms_that_moved_over_0.15_angstrom": {"Ga1": [1.9, 8.43, 0.66], "Ga2": [5.58, 4.02, 3.48], "Ga3": [11.08, 1.69, 2.43], "Ga4": [3.82, 4.18, 9.45], "Ga5": [2.94, 0.8, 5.08], "Ga6": [6.92, 8.01, 6.76], "Ga7": [9.45, 3.9, 11.29], "Ga8": [-0.03, 4.99, 2.87], "Ga9": [3.87, 7.18, 9.58], "Ga10": [5.74, 4.98, 6.96], "Ga11": [4.76, 8.11, 1.89], "Ga12": [4.79, 6.82, 5.02], "Ga13": [1.6, 10.58, 9.07], "Ga14": [4.16, 1.75, 7.86], "Ga15": [0.15, 2.3, 5.19], "In16": [0.93, 5.43, 10.01], "In17": [9.27, 0.27, 10.73], "In19": [6.91, 8.84, 10.55], "In20": [1.97, 6.81, 6.9], "In21": [9.9, 8.29, 8.55], "In23": [-0.58, 2.07, 8.12], "In24": [10.54, 9.7, 2.92], "In25": [7.13, 9.07, 3.53], "In26": [8.06, 1.59, 2.74], "In27": [2.81, 11.06, 2.06], "In28": [5.99, 1.43, 10.71], "In29": [6.08, 5.24, 0.53], "O30": [7.44, -0.07, 4.17], "O31": [2.76, 2.6, 8.78], "O32": [4.98, 3.37, 0.01], "O33": [9.71, 5.66, 4.32], "O34": [6.21, 9.22, 1.65], "O35": [6.23, 10.56, 9.69], "O36": [4.94, 5.7, 9.58], "O37": [4.12, 0.72, 0.62], "O38": [7.48, 0.97, 0.9], "O39": [4.72, 8.46, 10.61], "O40": [3.13, 7.5, 5.3], "O42": [8.56, 1.55, 9.18], "O43": [2.53, 4.24, 10.94], "O44": [-0.35, 0.77, 6.34], "O45": [4.51, 1.0, 6.2], "O46": [8.87, 8.24, 2.76], "O48": [7.9, 7.81, 8.26], "O49": [3.17, 8.05, 8.12], "O50": [10.08, 6.61, 9.78], "O51": [7.88, 4.24, 10.43], "O53": [7.79, 0.98, 6.6], "O54": [4.59, 6.32, 1.57], "O56": [1.71, 5.04, 5.71], "O57": [1.73, 1.78, 1.23], "O58": [11.31, 8.63, 4.52], "O59": [9.89, 0.23, 1.81], "O60": [3.99, 0.58, 3.61], "O61": [1.64, 5.84, 2.91], "O62": [0.25, 8.34, 1.33], "O63": [2.02, 2.32, 5.54], "O64": [2.21, 10.06, 10.74], "O65": [9.57, 2.77, 1.8], "O66": [3.83, 3.79, 2.89], "O67": [5.99, 9.62, 6.77], "O68": [2.98, 8.8, 2.19], "O69": [3.36, 11.01, 8.48], "O70": [6.47, 2.46, 3.73], "O72": [7.75, 7.55, 5.15], "O73": [10.38, 3.41, 6.69], "O75": [5.37, 7.96, 3.75], "O76": [4.42, 3.85, 7.52], "O77": [1.1, 11.34, 3.33], "O78": [9.27, 9.83, 5.69], "O79": [10.17, 5.37, 1.27], "O80": [9.5, 1.5, 4.35], "O81": [7.36, 4.72, 7.74], "O82": [7.41, 6.87, 0.05], "O83": [0.38, 0.81, 9.52], "O84": [5.39, 5.04, 5.03], "O85": [0.61, 9.49, 7.97], "O86": [6.88, 4.98, 2.55], "O87": [2.24, 5.33, 8.41], "O88": [5.84, 1.81, 8.63], "O89": [0.55, 3.28, 3.52], "Zn90": [6.6, 11.15, 7.91], "Zn91": [4.22, 10.33, 10.19], "Zn92": [2.9, 5.48, 1.48], "Zn93": [7.84, 6.02, 3.81], "Zn94": [10.53, 5.2, 6.12], "Zn95": [1.5, 2.36, 10.32], "Zn96": [7.38, 3.09, 8.76], "Zn97": [9.75, 7.65, 5.1], "Zn98": [2.37, 4.12, 4.13], "Zn99": [2.38, 3.79, 7.04], "Zn100": [5.67, 0.93, 4.57], "Zn101": [0.55, 9.98, 6.0], "Zn102": [3.52, 2.72, 1.25], "Zn103": [8.08, 5.96, 9.16], "Zn104": [2.0, 7.66, 3.72], "Cr105": [8.83, 0.35, 5.56]}}, {"charge": "+1", "unpaired_electrons": 2, "carriers": "on or beside the defect", "lowest_of_the_charges_tried_at_fermi_levels": "above 1.26 eV and below 2.76 eV", "formation_energy_in_r2scan_ev": -3.03, "correction_included_in_hse06_ev": 0.03, "bonds_of_the_added_Cr": "O at 1.73, O at 1.74, O at 1.83, O at 2.00, O at 2.00 Å", "atoms_with_most_spin": [{"atom": "Cr105", "spin": 1.93}], "unpaired_electrons_tried_in_either_method": [0, 2], "starts": {"HSE06": 1, "r²SCAN": 19}, "largest_force_ev_per_angstrom": 0.026, "relaxed_positions_of_atoms_that_moved_over_0.15_angstrom": {"Ga1": [1.92, 8.43, 0.64], "Ga2": [5.58, 3.99, 3.39], "Ga3": [11.14, 1.72, 2.41], "Ga4": [3.58, 4.38, 9.13], "Ga6": [6.91, 8.05, 6.77], "Ga7": [9.44, 3.86, 11.26], "Ga8": [-0.08, 5.0, 2.89], "Ga9": [3.92, 7.22, 9.53], "Ga10": [5.83, 4.98, 6.89], "Ga11": [4.75, 8.11, 1.96], "Ga12": [4.83, 6.81, 5.02], "Ga13": [1.57, 10.61, 9.12], "Ga14": [4.21, 1.94, 7.74], "Ga15": [0.16, 2.21, 5.16], "In16": [0.9, 5.48, 10.1], "In18": [3.94, 9.71, 6.98], "In19": [6.92, 8.9, 10.56], "In20": [1.94, 6.78, 6.83], "In21": [9.89, 8.32, 8.54], "In23": [-0.91, 1.8, 8.0], "In25": [7.13, 9.11, 3.53], "In26": [8.03, 1.62, 2.85], "In27": [2.86, 11.08, 1.96], "In28": [6.17, 1.41, 10.82], "In29": [6.12, 5.26, 0.57], "O30": [7.38, -0.1, 4.33], "O31": [2.68, 2.64, 8.62], "O32": [5.4, 3.27, 0.59], "O33": [9.64, 5.63, 4.36], "O34": [6.17, 9.22, 1.66], "O35": [6.3, 10.63, 9.69], "O36": [4.89, 5.65, 9.57], "O38": [7.5, 0.65, 1.15], "O39": [4.74, 8.52, 10.51], "O40": [3.1, 7.27, 5.18], "O42": [8.53, 1.78, 9.61], "O43": [2.69, 4.22, 10.85], "O44": [-0.21, 0.69, 6.32], "O45": [4.46, 0.94, 6.23], "O46": [8.89, 8.4, 2.75], "O47": [10.79, 3.64, 10.0], "O48": [7.9, 7.82, 8.27], "O49": [3.22, 8.0, 8.01], "O50": [10.08, 6.67, 9.81], "O52": [2.43, 10.2, 5.74], "O53": [8.1, 0.98, 6.96], "O54": [4.59, 6.35, 1.55], "O56": [1.58, 4.99, 5.7], "O57": [1.77, 1.83, 1.17], "O58": [11.35, 8.57, 4.51], "O59": [10.16, 0.19, 1.81], "O60": [4.04, 0.51, 3.57], "O61": [1.6, 5.78, 2.85], "O62": [0.3, 8.25, 1.37], "O63": [2.03, 2.28, 5.43], "O64": [2.17, 10.1, 10.82], "O65": [9.52, 2.67, 1.74], "O66": [3.79, 3.84, 2.92], "O67": [5.99, 9.65, 6.83], "O68": [2.98, 8.79, 2.17], "O69": [3.3, 11.03, 8.52], "O70": [6.45, 2.46, 3.85], "O72": [7.72, 7.55, 5.15], "O73": [10.53, 3.32, 6.78], "O74": [10.65, 7.0, 6.89], "O75": [5.36, 8.0, 3.78], "O76": [4.45, 3.9, 7.42], "O77": [1.27, 11.43, 3.41], "O78": [9.35, 9.68, 5.85], "O79": [10.12, 5.36, 1.3], "O80": [9.51, 1.41, 4.35], "O81": [7.44, 4.73, 7.69], "O82": [7.4, 6.93, 0.09], "O83": [0.3, 0.82, 9.48], "O84": [5.62, 5.09, 4.96], "O85": [0.67, 9.45, 8.04], "O86": [6.92, 4.97, 2.56], "O87": [2.1, 5.32, 8.37], "O88": [5.8, 1.91, 8.71], "O89": [0.47, 3.26, 3.5], "Zn90": [6.63, 11.24, 7.89], "Zn91": [4.27, 10.4, 10.13], "Zn92": [2.96, 5.39, 1.51], "Zn93": [7.7, 5.91, 4.0], "Zn94": [10.42, 5.16, 6.13], "Zn95": [1.46, 2.39, 10.24], "Zn96": [7.29, 3.2, 8.85], "Zn97": [9.71, 7.69, 5.14], "Zn98": [2.34, 4.06, 4.17], "Zn99": [1.81, 3.62, 7.08], "Zn100": [5.63, 0.89, 4.63], "Zn101": [0.57, 9.9, 6.06], "Zn102": [3.6, 2.74, 1.17], "Zn103": [8.12, 6.0, 9.17], "Zn104": [1.99, 7.58, 3.64], "Cr105": [8.88, 0.24, 5.6]}}, {"charge": "0", "unpaired_electrons": 3, "carriers": "on or beside the defect", "lowest_of_the_charges_tried_at_fermi_levels": "above 2.76 eV", "formation_energy_in_r2scan_ev": -0.9, "bonds_of_the_added_Cr": "O at 1.97, O at 2.02, O at 2.03, O at 2.04, O at 2.11, O at 2.11 Å", "atoms_with_most_spin": [{"atom": "Cr105", "spin": 2.86}], "unpaired_electrons_tried_in_either_method": [1, 3], "starts": {"HSE06": 2, "r²SCAN": 16}, "largest_force_ev_per_angstrom": 0.012, "relaxed_positions_of_atoms_that_moved_over_0.15_angstrom": {"O30": [7.34, -0.2, 4.46], "O53": [7.55, 1.21, 6.7], "O58": [10.15, 9.74, 5.05]}}, {"charge": "−1", "unpaired_electrons": 4, "carriers": "on or beside the defect", "correction_included_in_hse06_ev": 0.21, "bonds_of_the_added_Cr": "O at 2.05, O at 2.07, O at 2.08, O at 2.26, O at 2.37, O at 2.49 Å", "atoms_with_most_spin": [{"atom": "Cr105", "spin": 3.7}], "other_minima": [{"uncorrected_energy_over_this_in_hse06_ev": -0.22, "unpaired_electrons": 4, "carriers": "some away from the defect"}, {"uncorrected_energy_over_this_in_hse06_ev": -0.21, "unpaired_electrons": 2, "carriers": "some away from the defect"}], "unpaired_electrons_tried_in_either_method": [0, 2, 4], "starts": {"HSE06": 4, "r²SCAN": 13}, "largest_force_ev_per_angstrom": 0.013, "relaxed_positions_of_atoms_that_moved_over_0.15_angstrom": {"O44": [0.0, 1.04, 6.46], "Cr105": [8.8, -0.07, 5.72]}}]}